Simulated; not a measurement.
{"formula": "SrSbS2F", "space_group": "P-1", "property": "point defect", "of": {"defect": "O on F's site", "site": ["F", "2i", 0.5, 0.2516, 0.9992]}, "method": {"name": "r²SCAN+rVV10 supercell at one k-point, searched from several starting structures in PBEsol, relaxed in VASP, given its energies by single points in our DFT code, corrected for its size, and set against HSE06's band edges", "program": "VASP 6.6.1 for the supercells' structures, with our DFT code for their energies, our DFT code for the band edges and the permittivity, and pydefect 0.10.1 for the correction", "known_error": "Twenty-four acceptors' levels were 0.26 eV from measured ones on average, and mostly too deep; formation energies were 0.5 eV off for Schottky and Frenkel pairs, nearly all in halides, and a like calculation of neutral oxygen vacancies was 0.8 eV off. All those tests but the oxygen vacancies' had VASP's energies for the supercells, and not our DFT code's. The cells weren't relaxed again in our DFT code, which would usually change the energies only slightly."}, "notes": ["Charges from +3 to −1 were calculated, in a supercell of 80 atoms whose images lie 11.7 Å apart. There, at one mean-value k-point, away from Γ, VASP relaxed 17 defect structures with PBEsol, and then, with r²SCAN+rVV10, the best at each charge that the defect held. A relaxation stops, often at its first step in the second functional, once it is predicted to gain under 4 meV more in the first or 8 meV in the second, and that gain is counted. One that runs out of steps may have up to 50 meV left. The size correction (after Kumagai and Oba) uses a static permittivity of 10.0 to 14.3 by axis. Of two sites it is on the one that is lowest at a charge of −1, by 0.00 eV in PBEsol. Its other charges were started only there, and on another site its levels may differ.", "F₂ and O₂ are taken as no richer than at 1000 K and 1 bar, and all else is at 0 K.", "The remaining notes are on the crystal's structure and ground state.", "The gap in r²SCAN+rVV10 is typically 20 to 30% too narrow, by our tests."], "caution": "Some of these results are doubtful; see the notes after them.", "structure": {"cell": {"a": 5.785, "b": 5.857, "c": 13.34, "alpha": 85.58, "beta": 86.12, "gamma": 89.84}, "sites": [["Sr", "2i", 0.2318, 0.4792, 0.106], ["Sr", "2i", 0.2682, 0.0162, 0.8939], ["Sb", "2i", 0.2295, 0.9635, 0.3688], ["Sb", "2i", 0.2735, 0.5975, 0.6318], ["S", "2i", 0.1599, 0.3813, 0.3772], ["S", "2i", 0.2186, 0.9615, 0.1909], ["S", "2i", 0.2809, 0.5278, 0.8093], ["S", "2i", 0.335, 0.0203, 0.6291], ["F", "2i", 0.0001, 0.2489, 0.9993], ["F", "2i", 0.5, 0.2516, 0.9992]], "relaxed_in": "r²SCAN+rVV10", "starting_structure": "a calculated one from the Open Quantum Materials Database"}, "values": {"host_band_gap_eV": 2.06, "stable_charges": null, "transition_levels": [{"charges": "+2/+1", "above_valence_band_eV": 0.24, "below_conduction_band_eV": 1.82}, {"charges": "+1/0", "above_valence_band_eV": null, "below_conduction_band_eV": null}, {"charges": "0/-1", "above_valence_band_eV": null, "below_conduction_band_eV": null}], "formation_energy_with_fermi_level_at_valence_band_top_eV": {"+3": null, "+2": 0.33, "+1": null, "0": null, "-1": 2.91}, "formation_energy_with_fermi_level_in_mid_gap_eV": null, "growth_for_these_energies": {"favours_the_defect": "most", "chemical_potentials_from_elements_at_0_K_eV": {"O": -2.48, "F": -4.37}, "in_equilibrium_with": ["solid SrS from the Materials Project", "solid SrSO₄ from the Materials Project", "solid Sr₂Sb₂O₇ from the Materials Project", "solid Sr₃Sb₄S₉ from the Materials Project"]}, "unpaired_electrons": {"+2": 1, "+1": null, "-1": 0}}, "ground_state": {"method": "r²SCAN+rVV10", "program": "our DFT code", "energy_above_hull_meV_per_atom": 0, "magnetic_order": "none"}, "notes_on_the_results": {"notes": ["Aligned by the mean electrostatic potential, HSE06's valence-band top lies 0.31 eV below r²SCAN+rVV10's, and its conduction-band bottom 0.16 eV above r²SCAN+rVV10's, whose gap is 1.59 eV with the supercell's settings. These values leave out spin–orbit coupling, which hardly changes the ground state's gap. Unless it is said below, a deep level stays put while those edges move, so its depth changes by that edge's shift.", "The formation energies and levels are from single points in our DFT code with r²SCAN+rVV10, at the same k-point, on the structures that VASP relaxed: the perfect cell's and the defect's at charges of +3, +2, +1, 0 and −1. The elements' energies are our DFT code's too, as the chemical potentials are. The structures, the spins, the orbitals that decide which states count and the trapped electron's binding are VASP's. So are r²SCAN's own gap and band edges above, and the energy by which the perfect crystal traps a carrier, which therefore compares only roughly with the energies here.", "The level (0/−1) isn't settled: at a charge of 0, the search for a trapped electron found only one that has at most a quarter of its orbital on any one atom, and whose depth this method can't give. The charge of −1 may not be stable at all, since the state at a charge of 0 may lie lower.", "At a charge of −1, it has 4 Sr at 2.36 Å and 4 F at 2.99 to 3.03 Å, where F had 4 Sr at 2.49 Å and 4 F at 2.89 to 2.95 Å. At a charge of +1, it has 1 S at 1.61 Å, 2 Sr at 2.43 Å and 2 F at 2.97 Å, where F had 4 Sr at 2.49 Å and 4 F at 2.89 to 2.95 Å (of which 2 Sr are now 3.68 to 4.74 Å away and 2 F are now 4.02 to 4.08 Å away), and lies 2.2 Å off the site. At a charge of +2, with one unpaired electron and 76% of the atoms' spin on one S and one O, it has 1 S at 1.55 Å, 2 Sr at 2.54 to 2.62 Å and 2 F at 2.93 to 3.03 Å, where F had 4 Sr at 2.49 Å and 4 F at 2.89 to 2.95 Å (of which 2 Sr are now 3.85 to 5.06 Å away and 2 F are now 4.32 Å away), and lies 2.5 Å off the site.", "That near the valence-band top, and at so high a charge, (+2/+1) may not lie in the gap at all, given the error of the correction for the cell's size.", "A state at a charge of 0 isn't counted, since a carrier might trap itself more deeply. At a charge of 0 the search for a trapped electron found one that is bound, but only 22% of it lies on its leading atom.", "There is only a bound on the energy at a charge of 0, so the levels on either side aren't settled, and nor is the energy in mid-gap.", "These numbers aren't settled, and are only for information. With the Fermi level at the valence-band top, the formation energy came out at 2.59 eV or less at a charge of 0. A bound isn't a run's energy, but that of the next charge with a weakly bound carrier added.", "At a charge of +3, where it isn't stable, the last carriers may be the band's own, which only so small a cell holds near the defect. The level (+2/+1) lies inside r²SCAN's own valence band, and would leave the gap if it moved with that edge to HSE06's. By this method, the last hole at a charge of +2 is bound hardly more deeply, if at all, than one that traps itself in the perfect crystal, which gains 0.18 eV with its self-interaction avoided. So it may belong or pass to the host, and that charge may not be stable. At a charge of +1 and +2 it has moved so far that it is really an interstitial beside a vacancy. Only the nearest neighbours are listed, so longer bonds may be left out.", "With two or more holes, this defect may have a lower structure than the search found, since the atoms around it can then bond or move in more ways than were tried. So the values that this is likeliest to change aren't given, and the others are for the structures that were found."]}, "run_times": {"this_property": ["Our DFT code, r²SCAN single point (20 atoms, 24 k-points): 19 s on 4 vCPUs (AMD EPYC).", "Our DFT code, r²SCAN single point (20 atoms, 100 k-points): 16 s on 16 vCPUs (AMD EPYC).", "Our DFT code, r²SCAN single point with band energies, 3 runs (20 atoms, 24 k-points): from 8 s (bands at 15 k-points) to 13 s (bands at 70 k-points) on 16 vCPUs (AMD EPYC), summing to 33 s.", "Our DFT code, HSE06 single point with band energies (20 atoms, 24 k-points, bands at 3 k-points): 2.0 min on 32 vCPUs (Intel Xeon).", "Our DFT code, r²SCAN single point with band energies (20 atoms, 50 k-points, bands at 4 k-points): 13 s on 16 vCPUs (Intel Xeon).", "Our DFT code, r²SCAN DFPT Γ-point phonons, permittivity and Born charges with their ground state (20 atoms, 36 k-points, further k-points of its own for the field's response): 4.0 min on 16 vCPUs (Intel Xeon).", "pydefect, finite-size charge corrections, 24 runs: 2 to 6 s each on 4 vCPUs, summing to 60 s.", "Our DFT code, r²SCAN+rVV10 single point, 6 runs (80 atoms, 1 k-point): from 42 s (charged cell) to 89 s (spin-polarised) on 4 vCPUs (Intel Xeon), summing to 5.6 min.", "Our DFT code, r²SCAN+rVV10 single point with band energies (20 atoms, 50 k-points, bands at 4 k-points): 39 s on 4 vCPUs (Intel Xeon).", "Its runs, timed or not, include those on the perfect crystal, and any on an element, but not those behind its hull of competing phases."]}}